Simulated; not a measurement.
{"material": "P6₃/mmc Ti(10-11) on Fm-3m YP(100)", "family": "joints between two conductors", "design": {"substrate": "YP", "film": "Ti", "fit": 1}, "method": "One abrupt interface between two stoichiometric slabs in vacuum, at 0 K, with the film strained to the substrate. Indices are on the axes of each space group's standard setting. Each crystal was relaxed beforehand in r²SCAN+rVV10 in VASP. The learned potential PET-MAD ranked its faces and endings, and with D3 chose the arrangement, and but for magnetic metals and some other magnets set the film's thinning and inner displacements and each slab's far face, which DFT holds as they are. r²SCAN+rVV10 in our DFT code (PAW, 480 eV, dipole correction) relaxed up to 6 Å on each side of the interface, and the same atoms of each slab alone, for up to three pairs of endings. The values are those of the pair with the highest work of separation less the cost of its two cuts, which is the potential's less what the bare slabs gain in DFT.", "check_against_measurements": {"summary": "The works were compared with published values for 30 pairs. The 6 pairs of solid elements, whose values rest on estimated surface energies, were 0.27 J/m² off (root mean square), but the 24 of a metal on a carbide, nitride or boride, mostly measured as liquid drops and then raised by 28% (the median by which the solid metals' calculated surface energies exceed their liquids' measured surface tensions), were 1.3 J/m² too high on average, and their differences hardly beat predicting none (1.15 against 1.26 J/m²). The work functions of 41 faces, nearly all of elements, were 0.31 eV off, and 0.11 eV too low on average. Works between other compounds, and the distance, are unchecked. About a fifth of the library was added after this comparison: most of its magnets, ordered alloys and semimetals, every crystal of over 24 atoms, and those with Pr, Nd or a noble gas.", "properties": {"work of separation": {"bar": "missed, with an error in a change of 1.18 J/m², against a bar of 0.45 and 1.44 for predicting no change", "least_change_taken_as_resolved": "1.45 J/m²"}, "contact potential": {"bar": "missed, with an error in a change of 0.41 eV, against a bar of 0.30 and 0.82 for predicting no change", "least_change_taken_as_resolved": "0.45 eV"}}}, "warnings": ["Nothing tests how far the two crystals would react in time, or whether this interface could be grown. Other faces, endings or oxygen contents can give very different values."], "caution": "Some of these results are doubtful; see the notes after them.", "substrate": {"formula": "YP", "space_group": "Fm-3m", "lattice_lengths_A": [5.67, 5.67, 5.67], "face": "(100)", "cells_in_the_ending": 1, "outer_planes_before_relaxing": "YP, YP at 2.8 Å", "on_the_relaxed_bare_face": "each element's outermost atom lies at a depth of 0.0 Å for P and 0.1 Å for Y", "bare_work_function_eV": 4.01}, "film": {"formula": "Ti", "space_group": "P6_3/mmc", "lattice_lengths_A": [2.93, 2.93, 4.638], "face": "(10-11)", "cells_in_the_ending": 1, "outer_planes_before_relaxing": "Ti, Ti at 0.4 Å, Ti at 2.2 Å, Ti at 2.6 Å", "note": "The lattice lengths are the unstrained crystal's, and the bare levels the strained film's.", "bare_work_function_eV": 3.92}, "fit": "3 cells of Ti(10-11) on 3 of YP(100), with [2-1-1-3] along [001], in 48.2 Å² and 66 atoms; the film is strained by +4.7% and −0.9% in the plane and −2.2% along its normal", "values": {"work_of_separation_J_per_m2": 2.66, "shortest_distance_across_A": 2.51, "contact_potential_eV": -0.1}, "standard_errors": {}, "definitions": {"work_of_separation_J_per_m2": "The energy to part the interface into two relaxed slabs, with the film still strained.", "shortest_distance_across_A": "The shortest distance between an atom of the substrate and one of the film.", "contact_potential_eV": "The film's work function less the substrate's, on the bare faces that join."}, "search": ["the learned potential PET-MAD, with D3's dispersion, relaxed 32 placings, and has a work of separation of 2.72 J/m² for this one", "YP ends, before relaxing and in one cell of its face, in YP, YP at 2.8 Å", "Ti ends, before relaxing and in one cell of its face, in Ti, Ti at 0.4 Å, Ti at 2.2 Å, Ti at 2.6 Å"], "other_endings": [], "bonding": "shortest distance across 2.51 Å (Ti–P, the film's atom first); contacts within 1.17 times their covalent radii and 0.7 Å of both atoms' shortest: Ti–P 20.7 per nm² at 2.51–3.08 Å, Ti–Y 16.6 per nm² at 3.06–3.43 Å", "structure": {"cell_A": [[4.009, 4.009, 0.0], [-8.018, 4.009, 0.0], [0.0, 0.0, 38.4]], "symbols": "Y P Y P Y P Y P Y P Y P Y P Y P Y P Y P Y P Y P Y P Y P Y P Ti Ti Ti Ti Ti Ti Ti Ti Ti Ti Ti Ti Ti Ti Ti Ti Ti Ti Ti Ti Ti Ti Ti Ti Ti Ti Ti Ti Ti Ti Ti Ti Ti Ti Ti Ti", "substrate_atoms": 30, "positions_from_the_learned_potential_A": [[-4.01, 4.01, 6.97], [-2.0, 6.02, 6.86], [-2.0, 6.02, 9.7], [-4.01, 4.01, 9.73], [-4.01, 4.01, 12.55], [-2.0, 6.01, 12.55], [-2.0, 6.01, 15.34], [-4.0, 4.0, 15.32], [-3.97, 4.01, 18.01], [-2.01, 6.01, 18.78], [-0.0, 0.0, 6.97], [2.0, 2.01, 6.86], [2.0, 2.01, 9.7], [-0.0, 0.0, 9.73], [0.0, 0.0, 12.55], [-6.01, 6.01, 12.55], [-6.0, 6.02, 15.39], [-8.01, 4.02, 15.38], [-0.0, 0.09, 18.1], [-5.87, 5.96, 18.47], [-0.0, 4.01, 6.97], [-2.0, 2.01, 6.86], [-2.0, 2.01, 9.7], [-0.0, 4.01, 9.73], [-0.0, 4.01, 12.55], [-2.0, 2.0, 12.55], [-2.01, 2.0, 15.36], [-0.01, 4.01, 15.39], [-0.01, 3.93, 18.1], [-2.1, 2.05, 18.66], [-4.49, 6.08, 31.54], [0.71, 2.23, 31.12], [3.89, 3.94, 29.55], [-5.61, 5.49, 29.09], [0.32, 1.94, 27.34], [2.83, 3.46, 26.93], [-5.96, 5.25, 25.17], [-0.79, 1.43, 24.76], [2.55, 3.17, 23.0], [-7.05, 4.8, 22.66], [-1.13, 1.19, 20.9], [1.26, 2.81, 20.63], [2.19, 4.74, 31.54], [-0.62, 4.9, 31.12], [-1.46, 2.61, 29.55], [1.07, 4.16, 29.09], [-1.02, 4.62, 27.34], [-2.52, 2.13, 26.93], [0.72, 3.91, 25.17], [-2.14, 4.1, 24.79], [-2.81, 1.97, 22.98], [-0.33, 3.52, 22.62], [-2.2, 3.97, 20.66], [-0.04, 5.85, 20.51], [-3.15, 3.4, 31.54], [-5.97, 3.56, 31.12], [-2.79, 5.28, 29.55], [-4.27, 2.82, 29.09], [-6.36, 3.28, 27.34], [-3.85, 4.8, 26.93], [-4.62, 2.58, 25.17], [-3.46, 6.74, 24.81], [-4.22, 4.43, 22.82], [-1.82, 6.07, 22.63], [-3.93, 6.29, 20.63], [-5.83, 4.05, 20.45]], "relaxed_positions_A": [[-4.01, 4.01, 6.97], [-2.0, 6.02, 6.86], [-2.0, 6.02, 9.7], [-4.01, 4.01, 9.73], [-4.01, 4.01, 12.55], [-2.0, 6.01, 12.55], [-2.01, 6.0, 15.31], [-4.0, 3.99, 15.34], [-3.98, 3.99, 18.0], [-2.03, 5.99, 18.84], [-0.0, 0.0, 6.97], [2.0, 2.01, 6.86], [2.0, 2.01, 9.7], [-0.0, 0.0, 9.73], [0.0, 0.0, 12.55], [-6.01, 6.01, 12.55], [-6.01, 6.01, 15.37], [-8.01, 4.0, 15.39], [-0.02, 0.06, 18.11], [-5.9, 5.94, 18.44], [-0.0, 4.01, 6.97], [-2.0, 2.01, 6.86], [-2.0, 2.01, 9.7], [-0.0, 4.01, 9.73], [0.0, 4.01, 12.55], [-2.0, 2.0, 12.55], [-2.01, 1.97, 15.33], [-0.02, 4.0, 15.39], [-0.03, 3.88, 18.08], [-2.14, 2.01, 18.67], [-4.49, 6.15, 31.62], [0.71, 2.3, 31.2], [3.89, 4.02, 29.62], [-5.61, 5.57, 29.17], [0.32, 2.02, 27.41], [2.83, 3.54, 27.0], [-5.96, 5.32, 25.24], [-0.78, 1.49, 24.82], [2.55, 3.25, 23.06], [-7.04, 4.88, 22.7], [-1.14, 1.25, 20.93], [1.31, 2.8, 20.65], [2.19, 4.82, 31.62], [-0.62, 4.98, 31.2], [-1.46, 2.68, 29.62], [1.07, 4.23, 29.17], [-1.02, 4.69, 27.41], [-2.52, 2.2, 27.0], [0.72, 3.99, 25.24], [-2.13, 4.16, 24.84], [-2.82, 2.04, 23.01], [-0.31, 3.56, 22.63], [-2.27, 3.91, 20.69], [-0.07, 5.8, 20.54], [-3.15, 3.48, 31.62], [-5.97, 3.64, 31.2], [-2.79, 5.36, 29.62], [-4.27, 2.9, 29.17], [-6.36, 3.36, 27.41], [-3.85, 4.87, 27.0], [-4.62, 2.65, 25.24], [-3.44, 6.8, 24.85], [-4.23, 4.51, 22.94], [-1.81, 6.08, 22.69], [-3.89, 6.32, 20.74], [-5.7, 4.05, 20.52]], "largest_force_eV_per_A": 0.076}, "notes_on_the_results": {"warnings": ["YP has few states at its Fermi level, which its faces, strain or doping can therefore move, and it's calculated without spin–orbit coupling."]}, "run_times": ["structure search with the learned potential PET-MAD and D3 (66 atoms): 94 s on 16 vCPUs (Intel Xeon).", "r²SCAN+rVV10 relaxation of a slab in our DFT code, 3 runs (30 to 66 atoms): 14 to 174 s each on 16 vCPUs (AMD EPYC, Intel Xeon).", "r²SCAN+rVV10 single point of a slab in our DFT code (66 atoms): 257 s on 60 vCPUs (AMD EPYC).", "r²SCAN+rVV10 single point of a slab in our DFT code, 2 runs (30 to 36 atoms): 49 to 187 s each on 16 vCPUs (AMD EPYC, Intel Xeon)."]}